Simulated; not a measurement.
{"formula": "Na2CuH3", "space_group": "Cmce", "property": "point defect", "of": {"defect": "Li on Cu's site"}, "method": {"name": "r²SCAN supercell at one k-point, searched from several starting structures in PBEsol, corrected for its size, and set against HSE06's band edges", "program": "VASP 6.6.1, with our DFT code for the band edges and the permittivity, and pydefect 0.10.1 for the correction"}, "notes": ["Charges from +2 to −2 were calculated, in a supercell of 96 atoms whose images lie 10.1 Å apart. There, at one mean-value k-point, away from Γ, VASP relaxed 18 defect structures with PBEsol, and then, with r²SCAN, the best at each charge that the defect held. A relaxation stops, often at its first step in the second functional, once it is predicted to gain under 4 meV more in the first or 8 meV in the second, and that gain is counted. One that runs out of steps may have up to 50 meV left. The size correction (after Kumagai and Oba) uses a static permittivity of 9.9 to 12.4 by axis.", "An electron that might trap itself beside it wasn't sought. This Li has no valence electron left to give once the defect's charge is 0, so at +2 the further holes are on the host's atoms. Only the nearest neighbours are listed, so longer bonds may be left out.", "The remaining notes are on the crystal's structure and ground state.", "The gap in r²SCAN is typically 20 to 30% too narrow, by our tests."], "caution": "Some of these results are doubtful; see the notes after them.", "structure": {"cell": {"a": 5.058, "b": 9.865, "c": 11.423}, "sites": [["Na", "8f", 0, 0.0472, 0.1527], ["Na", "8f", 0, 0.1508, 0.5708], ["Cu", "8f", 0, 0.2462, 0.3298], ["H", "8e", 0.25, 0.303, 0.25], ["H", "8f", 0, 0.0868, 0.366], ["H", "8f", 0, 0.1553, 0.9456]], "relaxed_in": "r²SCAN", "starting_structure": "a guess, made by putting other elements into another crystal's structure, and relaxing or resizing it with learned potentials"}, "values": {"stable_charges": null, "transition_levels": null, "formation_energy_with_fermi_level_at_valence_band_top_eV": null, "formation_energy_with_fermi_level_in_mid_gap_eV": null}, "ground_state": {"method": "r²SCAN", "program": "our DFT code", "energy_above_hull_meV_per_atom": 0, "magnetic_order": "none"}, "notes_on_the_results": {"notes": ["The band edges are HSE06's, by our DFT code, 3.6 eV apart. Aligned by the mean electrostatic potential, HSE06's valence-band top lies 0.68 eV below r²SCAN's, and its conduction-band bottom 0.06 eV above r²SCAN's, whose gap is 2.90 eV with the supercell's settings. Unless it is said below, a deep level stays put while those edges move, so its depth changes by that edge's shift.", "The defect's levels aren't settled, since at a charge of −2 the whole cell rearranged. Started from the same rearrangement, the perfect supercell gains nothing that matters in PBEsol, so the rearrangement is the defect's own, and reaches too far for this cell.", "The study goes on without counting those runs of the defect, so none of the numbers below is settled. That leaves no calculated state at a charge of −2, though one there may be stable. It may lie far lower, so any formation energy below may be far too high, and any charge beyond those that were calculated is a guess. As the Fermi level rises through the gap, the defect's charge goes from +2 to 0. (+2/0) lies 0.28 eV above the valence-band top and 3.36 eV below the conduction-band bottom. It takes more than one electron at once (negative U), and there the charge +1 lies 0.27 eV higher with its hole self-trapped (and its self-interaction taken out).", "At a charge of 0, it has 4 H at 1.78 to 1.82 Å, where Cu had 4 H at 1.63 to 1.66 Å. At a charge of +2, it has 5 H at 1.75 to 2.04 Å, where Cu had 4 H at 1.63 to 1.66 Å, and lies 0.6 Å off the site, and one H atom has moved 2.5 Å off its site, and two H have formed a bond of 0.80 Å.", "Formation energy, not settled: 0.26 eV with the Fermi level in mid-gap (−0.31 eV at the valence-band top and 0.26 eV at the conduction-band bottom), with chemical potentials, counted from the elements at 0 K, of −0.74 eV for Li and 0.00 eV for Cu, in equilibrium with elemental Cu, solid NaH from the Materials Project and solid LiH from the Materials Project. By these energies the crystal can't form from H₂ at 1000 K and 1 bar (−0.71 eV for H), so the growth that needs the least of that gas is taken, whether or not it is the best. Where the energy is below zero, the defect would form until it had moved the Fermi level.", "That near the valence-band top, and at so high a charge, (+2/0) may not lie in the gap at all, given the error of the correction for the cell's size. (+2/0) lies inside r²SCAN's own valence band, and is in the gap only if it really stays put while that edge moves to HSE06's.", "These further numbers aren't settled. A state at a charge of −2 isn't counted, since the whole cell rearranged. If it is counted, then by r²SCAN's own states, at +2, +1, 0, −1 and −2, without the trapped one, (0/−2) lies 0.22 eV below the conduction-band bottom. The distortion that traps the hole costs 0.57 eV, so that its light would peak at 3.06 eV.", "The remaining notes are on the crystal's structure and ground state.", "Learned potentials relaxed some other structures of this formula and put them higher, and DFT didn't calculate them, so one may still be lower."], "on_the_method": {"known_error": "This sort of defect wasn't checked systematically, but donors' levels deeper than 0.1 eV were 0.4 eV from measured ones on average, and anion vacancies' 0.6 eV; formation energies were 0.5 eV off for Schottky and Frenkel pairs, nearly all in halides, and a like calculation of neutral oxygen vacancies was 0.8 eV off."}}, "run_times": {"this_property": ["Our DFT code, r²SCAN single point (24 atoms, 30 k-points): 9 s on 4 vCPUs (Intel Xeon).", "Our DFT code, HSE06 single point with band energies (24 atoms, 30 k-points, bands at 2 k-points): 54 s on 16 vCPUs (AMD EPYC).", "Our DFT code, r²SCAN single point with band energies (24 atoms, 108 k-points, bands at 4 k-points): 18 s on 4 vCPUs (Intel Xeon).", "Our DFT code, r²SCAN DFPT Γ-point phonons, permittivity and Born charges with their ground state (24 atoms, 81 k-points, further k-points of its own for the field's response): 84 s on 16 vCPUs (Intel Xeon).", "pydefect, finite-size charge corrections, 21 runs: 2 to 8 s each on 4 vCPUs (AMD EPYC), summing to 51 s.", "Its runs, timed or not, include those on the perfect crystal, and any on an element, but not those behind its hull of competing phases."]}}